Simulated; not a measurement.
{"formula": "Ag2AuZn6", "space_group": "C2/m", "property": "Mössbauer parameters", "of": {"nucleus": "197Au"}, "method": {"name": "r²SCAN", "program": "dft", "known_error": "Those of linear gold(I) were 11 to 38% too small, and those of square-planar gold(III) up to 1.9 mm/s off, most of all where the measured one is near zero."}, "notes": ["Spin–orbit coupling is left out, which can move the gradients at and beside Au. In our tests it moved some heavy elements' by next to nothing, and Bi's in Bi₂Se₃ by over half.", "The line was fitted to shifts from −1.47 to +2.45 mm/s, so one outside that range may be further off.", "The remaining notes are on the crystal's structure and ground state.", "The crystal's structure is within 0.1 Å of space group Immm."], "values": {"sites": {"Au": {"isomer_shift_mm_per_s": null, "quadrupole_splitting_mm_per_s": 1.59, "Vzz_1e21_V_per_m2": 14.7, "asymmetry": 0.34, "Vzz_axis": "along c"}}}, "structure": {"cell": {"a": 13.537, "b": 7.409, "c": 2.994, "beta": 102.39}, "sites": [["Ag", "4i", 0.3347, 0, 0.3355], ["Au", "2a", 0, 0, 0], ["Zn", "4h", 0, 0.3034, 0.5], ["Zn", "8j", 0.1673, 0.193, 0.1665]], "relaxed_in": "r²SCAN", "starting_structure": "a calculated one from the Alexandria database"}, "ground_state": {"method": "r²SCAN", "program": "dft", "energy_above_hull_meV_per_atom": 84, "magnetic_order": "none"}, "notes_on_the_results": {"notes": ["The parameters are for atoms at rest. Velocities are for the γ ray of 77.3 keV. The splitting has the sign of eQVzz, for the ground level's tabulated quadrupole moment Q of +547 mb (Stone, IAEA, INDC(NDS)-0833, 2021).", "At Au the isomer shift comes out as +3.28 mm/s.", "By Löwdin's projections in the DFT code, Au's d orbitals hold 9.79 electrons, and dxy + dx²−y² − (dxz + dyz)/2 − dz² is −0.04, with z along the axis of Vzz. These counts move charge from anions to cations, so they compare only between sites with like neighbours, and to about 0.03 electron. A positive imbalance makes Vzz more positive, but uneven p orbitals, which aren't counted, often outweigh it.", "The isomer shift is against a source in Pt, from the density at the nucleus by a straight line that is fitted to the measured shifts of 12 sites. It misses those by nearly a fifth of their range, so the shift isn't given as a value."]}, "run_times": {"this_property": ["r²SCAN single point with electric field gradients (9 atoms, 3,024 k-points): 32 s on 16 vCPUs (Intel Xeon).", "r²SCAN single point with electric field gradients on a coarser k-mesh as a check (9 atoms, 1,360 k-points): 58 s on 4 vCPUs (Intel Xeon).", "r²SCAN single point (9 atoms, 640 k-points): 28 s on 16 vCPUs (Intel Xeon).", "Together these used 20 vCPU-minutes."]}}